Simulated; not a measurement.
{"formula": "PtGeS4", "space_group": "C2/m", "property": "one free layer's structure and bands, and the energy to peel it off the crystal", "method": {"name": "r²SCAN+rVV10, with HSE06 for the gap that is marked so", "program": "dft", "known_error": "In our tests its exfoliation energies lay within the wide scatter of measurements for three crystals and 35% under the one measurement for a fourth, the gaps of 11 monolayers were on average a fifth narrower than tunnelling spectra give on a substrate (which itself narrows them), and the ionisation energies of three dichalcogenides were within 0.15 eV of the usual values on a substrate, so that with the narrow gaps their affinities came out 0.4 to 0.6 eV too large, while wide-gap BN's ionisation energy was 1.5 eV too small. Those tests were all without HSE06."}, "notes": ["Here k is in the reciprocal vectors of the layer's cell.", "The layer's other figures leave out spin–orbit coupling.", "The shortest contact between the crystal's layers is S–S.", "The layer was relaxed with about 14 Å of vacuum between its images, keeping its symmetry, and wasn't tested for distortions or unstable vibrations. Its cell is converged to about 0.3% by its stress, with any steps made between relaxations in fixed cells.", "The space group and the ground state are the bulk crystal's, as are the sizes of the errors in the later notes, though their warnings about the method hold for the layer too.", "The remaining notes are on the crystal's structure and ground state.", "The gap in r²SCAN+rVV10 is typically 20 to 30% too narrow, by our tests."], "caution": "Some of these results are doubtful; see the notes after them.", "structure": {"free_layer": {"layer_group_in_its_standard_setting": "p2/m11", "cell": {"a": 3.468, "b": 5.978, "gamma": 90.0}, "columns": ["element", "x", "y", "height_Å"], "atoms": [["Pt", 0.0, 0.0, 0.0], ["Ge", 0.5, 0.5, 0.0], ["S", 0.0, 0.6718, -1.345], ["S", 0.5, 0.1653, -1.285], ["S", 0.5, 0.8347, 1.285], ["S", 0.0, 0.3282, 1.345]], "relaxed_in": "r²SCAN+rVV10"}, "bulk_crystal": {"cell": {"a": 11.443, "b": 3.477, "c": 5.988, "beta": 100.33}, "sites": [["Pt", "2a", 0, 0, 0], ["Ge", "2d", 0, 0.5, 0.5], ["S", "4i", 0.1191, 0, 0.3687], ["S", "4i", 0.3859, 0, 0.1257]], "relaxed_in": "r²SCAN+rVV10", "starting_structure": "a calculated one from the Alexandria database"}}, "values": {"exfoliation_energy_meV_per_Å2": 19.8, "exfoliation_energy_meV_per_atom": 69, "layer_band_gap_eV": 1.43, "layer_gap_is_direct": false, "layer_least_direct_gap_eV": 1.94, "layer_valence_top_at": "Γ", "layer_conduction_bottom_at": "a point near k = (0.23, 0.26)", "layer_band_gap_hse06_eV": 2.07, "layer_band_gap_with_spin_orbit_eV": 1.47, "layer_ionisation_energy_eV": 6.39, "layer_electron_affinity_eV": 4.97, "layer_magnetic_order": "none", "layer_thickness_between_outermost_nuclei_Å": 2.69, "layer_strain_when_freed_percent": {"least": -0.3, "greatest": -0.2}, "layer_spacing_in_the_crystal_Å": 5.63, "shortest_contact_between_layers_Å": 3.57}, "ground_state": {"method": "r²SCAN+rVV10", "program": "dft", "energy_above_hull_meV_per_atom": 12, "magnetic_order": "none"}, "notes_on_the_results": {"notes": ["Where the edges lie is less sure than the gap, since other valleys may come close.", "In HSE06, by the DFT code, at the same positions and without spin–orbit coupling, the layer's gap is 2.07 eV, indirect by 0.53 eV. The crystal's gap in HSE06 is 1.95 eV.", "In the DFT code's r²SCAN+rVV10, the layer's gap is 1.47 eV with spin–orbit coupling and 1.43 eV without."]}, "run_times": {"this_property": ["r²SCAN+rVV10 single point, 11 runs (6 atoms): from 7 s to 12 s (both of those: 140 k-points) on 4 vCPUs (AMD EPYC), summing to 1.8 min.", "r²SCAN+rVV10 relaxation in a fixed cell, 4 runs (6 atoms, 28 k-points, cell with vacuum): from 10 s (3 steps) to 11 s (4 steps) on 4 vCPUs (AMD EPYC), summing to 43 s.", "r²SCAN+rVV10 single point with band energies, 2 runs (6 atoms, 28 k-points, bands at 67 k-points, cell with vacuum): 9 to 10 s each on 16 vCPUs (AMD EPYC).", "r²SCAN+rVV10 single point with band energies, 4 runs (6 atoms, 28 k-points, cell with vacuum): from 9 s (bands at 15 k-points) to 16 s (bands at 37 k-points) on 4 vCPUs (AMD EPYC), summing to 49 s.", "HSE06 single point with band energies (6 atoms, 70 k-points, bands at 4 k-points): 20 s on 32 vCPUs (AMD EPYC).", "HSE06 single point with band energies (6 atoms, 128 k-points, bands at 6 k-points): 20 s on 16 vCPUs (AMD EPYC).", "r²SCAN+rVV10+SOC single point with band energies (6 atoms, 18 k-points, bands at 14 k-points): 14 s on 16 vCPUs (AMD EPYC).", "Together these used 38 vCPU-minutes."]}}